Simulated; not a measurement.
{"formula": "Cs2TlMoCl6", "space_group": "Fm-3m", "property": "altermagnetism and spin splitting", "method": {"name": "r²SCAN+U+rVV10 (U = 2.7 eV on Mo)", "program": "dft", "known_error": "Its classing of a given order agreed with a second analysis for all 137 antiferromagnets in our tests, so it is as sure as the calculated order and structure."}, "notes": ["In the calculated order, spins are opposed in half of the Mo–Mo pairs at 7.69 Å and in all at 10.88 Å. The real crystal's pattern can be another.", "The values leave out spin–orbit coupling.", "The remaining notes are on the crystal's structure and ground state.", "r²SCAN+U+rVV10 can choose the wrong magnetic order, or give one to a crystal that really has none."], "caution": "The crystal's structure or ground state is in some doubt; see the notes after the results.", "structure": {"cell": {"a": 10.876}, "sites": [["Cs", "8c", 0.25, 0.25, 0.25], ["Tl", "4a", 0, 0, 0], ["Mo", "4b", 0.5, 0.5, 0.5], ["Cl", "24e", 0.2735, 0, 0]], "relaxed_in": "r²SCAN+U+rVV10 (U = 2.7 eV on Mo)", "starting_structure": "a calculated one from the Alexandria database"}, "values": {"is_altermagnet": false, "largest_spin_moment_within_a_sphere_μB": 2.15}, "ground_state": {"method": "r²SCAN+U+rVV10", "program": "dft", "energy_above_hull_meV_per_atom": 9, "magnetic_order": "antiferromagnetic"}, "notes_on_the_results": {"notes": ["It isn't an altermagnet, since a translation takes one spin's atoms to the other's, which makes the two spins' bands the same at every k-point. None of the orders that were searched is one.", "The remaining notes are on the crystal's structure and ground state.", "The gap in r²SCAN+U+rVV10 may be too narrow, but a U on Mo or W can also open a gap in a crystal that is really a metal."]}}